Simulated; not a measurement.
{"formula": "NaCa2SbO", "space_group": "P4/mmm", "property": "Bader charges", "method": {"name": "r²SCAN, with Bader's analysis of the density", "program": "our DFT code", "known_error": "In our tests on over 100 crystals, our DFT code's and VASP's mean charges of an element differed by 0.01 e in the median, and by about 0.3 e at most, in perchlorates, where our DFT code's match a calculation with all the electrons."}, "notes": ["A Bader charge is not an oxidation state: in a salt it's usually smaller, and in an alloy it also counts how the atoms share the space.", "Our own script averages the atoms' charges, and gives any maximum of the density on a bond between two like atoms of a non-metal or metalloid to those atoms.", "The values leave out spin–orbit coupling.", "The remaining notes are on the crystal's structure and ground state.", "With spin–orbit coupling a gap in r²SCAN is usually too narrow, so it needn't be nearer the real one than the gap without."], "caution": "The crystal's structure or ground state is in some doubt; see the notes after the results.", "values": {"mean_charges_e": {"Na": 0.82, "Ca": 1.43, "Sb": -2.12, "O": -1.57}, "mean_basin_volumes_Å3": {"Na": 8.8, "Ca": 14.0, "Sb": 51.6, "O": 17.4}}, "structure": {"cell": {"a": 4.77, "c": 4.652}, "sites": [["Na", "1a", 0, 0, 0], ["Ca", "2e", 0, 0.5, 0.5], ["Sb", "1c", 0.5, 0.5, 0], ["O", "1b", 0, 0, 0.5]], "relaxed_in": "r²SCAN", "starting_structure": "a calculated one from the Alexandria database"}, "ground_state": {"method": "r²SCAN", "program": "our DFT code", "energy_above_hull_meV_per_atom": 36, "magnetic_order": "none"}, "notes_on_the_results": {"notes": ["The remaining notes are on the crystal's structure and ground state.", "Without spin–orbit coupling, a narrow gap in r²SCAN of a compound of Sb, Te, Hg or Tl can be too wide as well as too narrow."]}, "run_times": {"this_property": ["Our DFT code, r²SCAN single point with Bader charges (5 atoms, 360 k-points): 10 s on 4 vCPUs (Intel Xeon)."]}}